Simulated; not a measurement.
{"formula": "IrPtGe6S2", "space_group": "P-1", "property": "Bader charges", "method": {"name": "r²SCAN, with Bader's analysis of the density", "program": "our DFT code", "known_error": "In our tests on over 100 crystals, our DFT code's and VASP's mean charges of an element differed by 0.01 e in the median, and by about 0.3 e at most, in perchlorates, where our DFT code's match a calculation with all the electrons."}, "notes": ["Sites are numbered by element in the order of the structure's list, and are given only where an element's atoms differ by 0.05 e or more.", "A Bader charge is not an oxidation state: in a salt it's usually smaller, and in an alloy it also counts how the atoms share the space.", "Our own script averages the atoms' charges, and gives any maximum of the density on a bond between two like atoms of a non-metal or metalloid to those atoms.", "Electrons between the atoms, as in an electride, count as an atom's unless the density has a maximum there.", "The values leave out spin–orbit coupling."], "values": {"mean_charges_e": {"Ir": -0.85, "Pt": -0.86, "Ge": 0.59, "S": -0.91}, "charges_of_unlike_sites_e": {"Ge1": 0.52, "Ge2": 0.69, "Ge3": 0.56}, "mean_basin_volumes_Å3": {"Ir": 22.2, "Pt": 22.6, "Ge": 17.1, "S": 22.7}}, "structure": {"cell": {"a": 6.262, "b": 6.303, "c": 6.353, "alpha": 114.08, "beta": 119.24, "gamma": 90.52}, "sites": [["Ir", "1a", 0, 0, 0], ["Pt", "1e", 0.5, 0.5, 0], ["Ge", "2i", 0.1762, 0.6748, 0.093], ["Ge", "2i", 0.1841, 0.2906, 0.4863], ["Ge", "2i", 0.3924, 0.1583, 0.0632], ["S", "2i", 0.2315, 0.6909, 0.4975]], "relaxed_in": "r²SCAN", "starting_structure": "a calculated one from the Alexandria database"}, "ground_state": {"method": "r²SCAN", "program": "our DFT code", "energy_above_hull_meV_per_atom": 123, "magnetic_order": "none"}, "run_times": {"this_property": ["Our DFT code, r²SCAN single point with Bader charges (10 atoms, 504 k-points): 35 s on 16 vCPUs (Intel Xeon)."]}}